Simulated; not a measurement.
{"material": "amorphous Al₄₆La₂₄Y₁₉B₁₁ oxynitride with 41% N", "family": "silicate glasses and oxynitrides", "design": {"base": "Al", "second": "B", "second_percent": 11, "third": "Y", "third_percent": 19, "fourth": "La", "fourth_percent": 24, "nitrogen": 41}, "nominal_atomic_percent": {"Al": 20.49, "B": 4.9, "La": 10.69, "N": 22.74, "O": 32.72, "Y": 8.46}, "method": "One cell of this glass, which learned potentials quenched from the melt and DFT then relaxed. One cell's values scatter about the glass's. Springs kept the hot anions from pairing. So fast a quench leaves more disorder than a real glass has, and the composition may really crystallise or unmix. VASP then calculated the cells in r²SCAN+rVV10 at one k-point, without spin. A cell counts as relaxed if no force is over 0.15 eV/Å. A learned potential proposes how the ions follow a strain or a field, and directions in which it slides are pinned. That can leave one cell's modulus a fifth too high. The moduli are Voigt's averages, an upper bound. Neighbours are counted within 1.32 times the cation's usual distance to its three nearest anions, and their means are over the cations. The mean bond length averages each kind of bond's median. The formation energy is from the elements' crystals and molecules, whose runs had their own cutoff and k-meshes, with no correction. The electrons' responses are plain r²SCAN's. The spectrum is of independent electrons on a finer mesh, with the empty bands raised by HSE06's shift. Tauc's line is fitted where α is 30,000 to 200,000 per cm, and no gap is given where it ends well below the cells' lowest transitions. The index is at 633 nm, from ε∞ in a finite field, with that spectrum's dispersion.", "check_against_measurements": {"summary": "Against measurements on dense films and bulk glasses of oxides and oxynitrides, this method's mean error, and its root-mean-square error in a change, were: density 1% low and 5% (45 cases); Young's modulus 18% low and 21% (29 cases); index 1% high and 3% (34 cases); dielectric constant κ 3% low and 37% (76 cases); Tauc gap 13% low and 23% (31 cases, and 1 with no value). Over amorphous materials of all sorts, they were 1% high and 2% for 50 bond lengths, and 1% high and 13% for 53 coordination numbers. No formation energy or thermal conductivity was compared.", "properties": {"density": {"bar": "met", "least_change_taken_as_resolved": "12%"}, "Young's modulus": {"bar": "missed, with an error in a change of 21% (23% among films), against a bar of 11% and 64% for predicting no change", "least_change_taken_as_resolved": "26%"}, "refractive index": {"bar": "missed, with an error in a change of 4.1% among films, against a bar of 3.5% and 19% for predicting no change", "least_change_taken_as_resolved": "7%"}, "dielectric constant κ": {"bar": "missed, with an error in a change of 37% (45% among films), against a bar of 15% and 90% for predicting no change", "least_change_taken_as_resolved": "57%"}, "Tauc gap": {"bar": "missed, with an error in a change of 23%, against a bar of 9% and 39% for predicting no change", "least_change_taken_as_resolved": "26%"}, "mean bond length": {"bar": "missed, with an error in a change of 2.7% among films, against a bar of 2% and 22% for predicting no change", "least_change_taken_as_resolved": "4%"}, "mean coordination number": {"bar": "missed, with an error in a change of 13% (15% among films), against a bar of 10% and 69% for predicting no change", "least_change_taken_as_resolved": "17%"}}}, "caution": "Some of these results are doubtful; see the notes after them.", "atoms_in_the_cell": {"Al": 20, "B": 5, "La": 11, "N": 23, "O": 33, "Y": 9}, "density_g_per_cm3": 4.574, "youngs_modulus_gpa": 111.2, "mean_coordination": 5.044, "mean_bond_length_angstrom": 2.168, "formation_energy_ev_per_atom": -2.537, "bulk_modulus_gpa": 97.519, "shear_modulus_gpa": 42.444, "failures": [], "structure_from_the_learned_potential": {"cubic_cell_side_angstrom": 11.109, "positions_angstrom": {"Al": [[4.59, 6.988, 8.41], [0.539, 4.387, 4.193], [1.137, 1.492, 2.986], [3.268, 10.409, 10.349], [9.076, 0.404, 9.985], [3.369, 6.662, 0.341], [0.191, 3.777, 7.44], [3.459, 3.059, 4.344], [8.399, 2.91, 8.719], [3.017, 4.129, 8.698], [4.805, 9.389, 5.718], [5.965, 10.118, 10.767], [3.753, 2.215, 10.253], [9.87, 3.09, 2.036], [5.905, 3.248, 8.113], [4.228, 0.901, 1.826], [8.45, 5.923, 2.045], [10.679, 6.167, 6.894], [1.91, 10.218, 5.163], [1.329, 6.94, 1.776]], "B": [[0.19, 9.673, 10.444], [9.959, 0.057, 1.455], [4.42, 9.363, 8.202], [4.709, 3.993, 5.907], [10.203, 1.129, 7.434]], "La": [[6.059, 4.529, 3.341], [7.713, 7.678, 4.881], [7.133, 2.45, 0.282], [3.024, 6.856, 5.164], [2.755, 1.342, 7.259], [6.436, 6.211, 10.832], [0.69, 1.562, 10.799], [5.244, 8.706, 2.358], [2.488, 4.031, 1.577], [1.574, 7.43, 9.124], [10.23, 4.864, 10.512]], "N": [[9.313, 2.271, 10.233], [1.176, 5.901, 3.278], [8.334, 4.085, 1.67], [4.034, 8.434, 7.316], [10.969, 4.707, 5.859], [4.365, 10.353, 0.682], [2.033, 8.755, 4.115], [1.749, 3.011, 3.807], [4.854, 10.212, 9.11], [7.278, 0.186, 10.264], [1.596, 9.687, 10.605], [4.317, 2.824, 8.71], [1.58, 6.189, 0.103], [2.316, 1.044, 1.654], [9.07, 7.326, 3.039], [7.245, 2.189, 7.415], [4.414, 2.547, 5.855], [7.092, 4.13, 9.431], [4.18, 4.756, 4.777], [10.479, 1.272, 2.042], [10.295, 10.595, 0.082], [5.239, 8.003, 4.634], [9.444, 0.113, 8.163]], "O": [[5.505, 4.557, 6.91], [0.048, 1.978, 8.018], [4.569, 2.489, 3.039], [3.613, 10.755, 5.564], [3.308, 5.805, 8.25], [4.791, 2.052, 0.506], [6.308, 6.905, 8.515], [4.412, 5.362, 0.899], [3.047, 7.766, 1.699], [1.155, 10.439, 6.757], [0.865, 0.111, 4.044], [5.173, 11.004, 3.048], [6.791, 8.685, 0.389], [9.115, 7.037, 6.964], [10.179, 3.484, 3.688], [6.281, 10.331, 6.063], [10.667, 8.773, 9.572], [6.681, 6.374, 2.197], [0.263, 8.372, 1.849], [7.578, 5.164, 5.167], [0.152, 3.625, 1.005], [0.654, 7.527, 6.588], [7.807, 1.744, 4.226], [9.6, 9.387, 5.161], [9.019, 10.459, 2.177], [9.376, 4.02, 7.762], [0.21, 5.49, 8.477], [8.829, 6.483, 0.312], [9.957, 1.373, 6.092], [4.15, 7.434, 10.098], [2.418, 3.459, 10.344], [1.935, 3.537, 7.489], [2.75, 0.861, 9.706]], "Y": [[5.805, 1.047, 4.751], [7.05, 0.101, 7.938], [9.581, 0.299, 4.191], [8.903, 3.323, 5.458], [7.53, 5.516, 7.446], [11.047, 7.812, 4.095], [9.155, 8.554, 1.047], [10.45, 9.346, 7.212], [1.979, 9.816, 1.993]]}}, "structure_relaxed_by_dft": {"cubic_cell_side_angstrom": 11.105, "positions_angstrom": {"Al": [[4.575, 6.989, 8.389], [0.544, 4.38, 4.198], [1.129, 1.487, 2.982], [3.259, 10.418, 10.344], [9.066, 0.414, 9.992], [3.369, 6.648, 0.332], [0.19, 3.771, 7.436], [3.458, 3.052, 4.349], [8.397, 2.923, 8.731], [3.01, 4.136, 8.684], [4.794, 9.387, 5.717], [5.951, 10.121, 10.763], [3.748, 2.225, 10.244], [9.869, 3.084, 2.052], [5.913, 3.264, 8.121], [4.227, 0.897, 1.823], [8.443, 5.922, 2.029], [10.691, 6.167, 6.897], [1.905, 10.215, 5.161], [1.33, 6.931, 1.777]], "B": [[0.184, 9.676, 10.439], [9.949, 0.058, 1.469], [4.42, 9.37, 8.201], [4.704, 3.981, 5.91], [10.201, 1.119, 7.445]], "La": [[6.088, 4.499, 3.349], [7.704, 7.657, 4.852], [7.122, 2.453, 0.289], [3.024, 6.84, 5.139], [2.725, 1.339, 7.26], [6.435, 6.216, 10.815], [0.692, 1.549, 10.801], [5.248, 8.686, 2.355], [2.497, 4.023, 1.572], [1.572, 7.43, 9.124], [10.241, 4.853, 10.533]], "N": [[9.312, 2.275, 10.235], [1.171, 5.897, 3.283], [8.349, 4.088, 1.657], [4.037, 8.446, 7.308], [10.984, 4.715, 5.859], [4.355, 10.357, 0.687], [2.034, 8.753, 4.111], [1.746, 3.001, 3.814], [4.838, 10.225, 9.111], [7.266, 0.199, 10.272], [1.591, 9.701, 10.585], [4.324, 2.851, 8.715], [1.582, 6.168, 0.111], [2.309, 1.055, 1.644], [9.06, 7.328, 3.016], [7.245, 2.193, 7.438], [4.403, 2.541, 5.867], [7.101, 4.159, 9.424], [4.19, 4.741, 4.762], [10.462, 1.272, 2.054], [10.283, 10.594, 0.085], [5.237, 8.002, 4.626], [9.449, 0.105, 8.182]], "O": [[5.521, 4.553, 6.898], [0.064, 1.973, 8.018], [4.559, 2.453, 3.049], [3.606, 10.753, 5.557], [3.299, 5.807, 8.214], [4.776, 2.071, 0.512], [6.294, 6.906, 8.495], [4.436, 5.362, 0.876], [3.054, 7.736, 1.705], [1.14, 10.438, 6.748], [0.862, 0.101, 4.038], [5.2, 10.993, 3.033], [6.792, 8.682, 0.368], [9.128, 7.039, 6.956], [10.178, 3.473, 3.702], [6.262, 10.336, 6.075], [10.655, 8.756, 9.575], [6.68, 6.355, 2.207], [0.271, 8.37, 1.843], [7.587, 5.159, 5.161], [0.163, 3.605, 1.03], [0.671, 7.529, 6.607], [7.784, 1.766, 4.232], [9.595, 9.382, 5.155], [9.029, 10.431, 2.2], [9.39, 4.001, 7.754], [0.212, 5.485, 8.483], [8.818, 6.481, 0.298], [9.945, 1.365, 6.103], [4.126, 7.426, 10.075], [2.393, 3.451, 10.326], [1.936, 3.536, 7.471], [2.755, 0.871, 9.691]], "Y": [[5.774, 1.046, 4.749], [7.059, 0.107, 7.936], [9.571, 0.308, 4.198], [8.905, 3.32, 5.472], [7.533, 5.528, 7.442], [11.033, 7.821, 4.081], [9.152, 8.563, 1.0], [10.431, 9.332, 7.212], [2.0, 9.804, 1.999]]}}, "notes_on_the_results": {"known_limit": "Over the 6 cells of amorphous Al₄₆La₂₄Y₁₉B₁₁ oxynitride with 41% N, 9 of the 30 B atoms have only two neighbours. The learned potential's fast quench often leaves such atoms, so boron's coordination here, and the properties that depend on it, needn't be a real glass's."}, "run_times": ["melt and quench on the learned potential PET-MAD-S 1.6 (with VASP's single points, to correct its pressure), 6 runs (101 atoms): 5,597 to 9,266 s each on 4 vCPUs (AMD EPYC, Intel Xeon).", "r²SCAN+rVV10 relaxation in VASP, 6 runs (101 atoms): 414 to 1,447 s each on 16 vCPUs (AMD EPYC).", "r²SCAN response to a field in VASP, 4 runs (101 atoms): 1,700 to 3,010 s each on 16 vCPUs (AMD EPYC).", "r²SCAN+rVV10 force constants in VASP, 4 runs (101 atoms): 809 to 1,157 s each on 16 vCPUs (AMD EPYC, Intel Xeon).", "r²SCAN+rVV10 elastic constants in VASP, 6 runs (101 atoms): 821 to 1,356 s each on 16 vCPUs (AMD EPYC, Intel Xeon).", "HSE06 levels in VASP, 4 runs (101 atoms): 262 to 534 s each on 16 vCPUs (AMD EPYC).", "r²SCAN optical spectrum in VASP, 4 runs (101 atoms): 910 to 1,420 s each on 16 vCPUs (AMD EPYC)."]}